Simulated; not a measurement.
{"formula": "Ac4CuO7", "space_group": "C2/m", "property": "magnetic ground state among collinear orders", "method": {"name": "r²SCAN+U (U = 3 eV on Cu)", "program": "dft", "known_error": "It can choose the wrong order, or give one to a crystal that really has none, and on three antiferromagnets of divalent Cu in our tests, r²SCAN with a U made the strongest coupling 1.3 to 1.9 times the measured one."}, "notes": ["The moments are spins alone, and a site's is that within a sphere whose radius is about 0.4 of its atom's shortest bond.", "A label such as O2 counts that element's sites, in the structure's order.", "The values with spin–orbit coupling rest on a further run, with no atom moved and the spins started along c. All the others leave it out.", "In our tests on ten oxides and oxychlorides of divalent Cu, the gap in r²SCAN with a U missed measured ones by 0.4 eV on average, and was from 1.0 too narrow to 0.4 too wide."], "caution": "Some of these results are doubtful; see the notes after them.", "structure": {"cell": {"a": 13.865, "b": 4.176, "c": 9.504, "beta": 132.93}, "sites": [["Cu", "2a", 0, 0, 0], ["Ac", "4i", 0.2573, 0, 0.8512], ["Ac", "4i", 0.4181, 0, 0.6207], ["O", "2b", 0, 0.5, 0], ["O", "4i", 0.0801, 0, 0.8969], ["O", "4i", 0.2057, 0, 0.5574], ["O", "4i", 0.3665, 0, 0.2974]], "relaxed_in": "r²SCAN+U (U = 3 eV on Cu)", "starting_structure": "a calculated one from the Alexandria database"}, "values": {"magnetic_order": "antiferromagnetic", "kind_of_order_is_decided_in_this_method": true, "net_moment_μB_per_formula_unit": 0.0, "site_moments_μB": {"Cu": [0.52, -0.52], "O2": [0.05, -0.05]}, "with_spin_orbit": {"sizes_of_spin_moments_μB": {"Cu": 0.52}}, "without_it_on_the_same_k_points": {"sizes_of_spin_moments_μB": {"Cu": 0.52}}, "list_of_orders": [{"order": "the ground state's order (spins opposed in all of the Cu–Cu pairs at 4.18 Å, half at 7.23 Å and half at 7.28 Å)", "energy_meV_per_magnetic_atom": -160}, {"order": "spins opposed in none of the Cu–Cu pairs at 4.18 Å, all at 7.23 Å and none at 7.28 Å (0.3 μB on Cu)", "energy_meV_per_magnetic_atom": -0.9}, {"order": "spins opposed in none of the Cu–Cu pairs at 4.18 Å, all at 7.23 Å and all at 7.28 Å (0.3 μB on Cu)", "energy_meV_per_magnetic_atom": -0.9}, {"order": "spins opposed in none of the Cu–Cu pairs at 4.18 Å, none at 7.23 Å and all at 7.28 Å (0.3 μB on Cu)", "energy_meV_per_magnetic_atom": 0.0}, {"order": "parallel spins (0.3 μB on Cu)", "energy_meV_per_magnetic_atom": 0}]}, "ground_state": {"method": "r²SCAN+U", "program": "dft", "energy_above_hull_meV_per_atom": 5}, "notes_on_the_results": {"notes": ["By their coarse meshes of k-points, the list's energies can be several meV off.", "Spins are opposed in all of the Cu–Cu pairs at 4.18 Å. The spins form alternating (110) layers, 3.9 Å apart. The pairs that O bridges at over 140° are Cu–O–Cu at 4.18 Å (180°), all opposed.", "This is the lowest state found from seven collinear starts. The list's distances and energies, per Cu, are from rougher runs with fewer k-points, on the structure relaxed from parallel spins. With the two compared states relaxed and with the full k-points, this state lies 154 meV per Cu below parallel spins. The list leaves out the state without moments, which lies at +3.1. In the list, the states at −0.9, 0.0 and 0 are metals.", "The electrons with a U may settle in several states, and this is the lowest that a search found in this cell."]}}